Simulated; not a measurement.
{"material": "amorphous AlHoO₃ on monolayer MoSe₂", "family": "amorphous insulators on monolayer channels", "design": {"channel": "MoSe2", "host": "Al", "guest": "Ho", "share": 0.5, "nitrogen": 0}, "what": "one periodic stack of amorphous AlHoO₃ and monolayer MoSe₂, with two interfaces", "formula": "Al26Ho26Mo12H8O82Se24", "method": "A stack is periodic, with one perfect trigonal prismatic sheet of 12 formula units between the two faces of a film of the insulator. The film was melted and quenched alone by the learned potential PET-MAD, with every mass set to 25 u, and four hydrogens on each face, which extra anions balance (two H₂O in an oxide). Restraints kept it within 21 Å, the anions apart, and each hydrogen on an anion near its face. That potential, with D3's dispersion, laid the sheet on the film and set the stack's height. Then r²SCAN+rVV10 relaxed its atoms for up to about eight steps at Γ, and r²SCAN at one other k-point lined up the sheet and the film's middle by the potentials at their atoms. The insulator's edges are medians over 6 cells of the glass alone, which PET-MAD quenched and r²SCAN relaxed. They are from PBE0 with 1/ε∞ of exact exchange, in one snapshot of PET-MAD's zero-point and 300 K vibrations. The sheet is cut from the 2H crystal, as r²SCAN+rVV10 relaxes that. Its edges are the free sheet's in HSE06, each moved as spin–orbit coupling moves r²SCAN's. The code is our DFT code, but for the crystal, the spin–orbit shifts and the glass's ε∞, which are VASP's.", "check_against_measurements": {"summary": "This method failed its check, against 20 barriers for holes by photoemission on MoS₂ and WS₂ of one or more layers. A change of insulator was 1.31 eV off (root mean square), where 0.5 was allowed and predicting no change gives 1.28. The values were 1.0 eV off, and the worst, one each of TiO₂ and ZnO, 2.5 eV. Three changes of channel on silica were 0.95 eV off, against 0.57. Six conduction edges by internal photoemission were from 0.4 eV too low to 1.4 eV too high. These figures are from before hydrogen was tethered to the anions in the melt. The channel's gap, which the barrier for electrons subtracts, is unchecked, as are the density, the permittivity and the bonds.", "properties": {}}, "known_limit": "Where our DFT code holds a lanthanide's 4f shell in the core, it uses pslibrary's PAW files with an added f projector. That projector was set by agreement with VASP, so a repeat in VASP isn't wholly independent.", "caveats": ["The barriers rest on the dipoles of the film's faces, which the potential and the assumed amount of hydrogen set, and the standard errors leave that out. The potential feels no long-range field, and nothing keeps a film unpolarised. So a stack's barriers are for the film's middle, between faces whose own can differ by 2 eV. An insulator that is grown on a sheet may meet it quite differently, and its screening of the sheet's gap isn't included.", "A stack has a gap if r²SCAN gives it over 0.3 eV at its one k-point. The others are averaged in, and the mean is unsound if they are the majority.", "The learned potential treated Ho as Y. DFT has Ho with its 4f shell in the core, so the edges leave out any 4f levels.", "By our own rule, a cell is partly crystallised if its cations' strongest Bragg peak is over half a perfect crystal's. Glassy ones have 0.15 to 0.4 of it, and some lie between.", "The hybrid's gaps of these glasses can miss those of real films by about 2 eV either way. Silica's is 9.9 eV against a measured 8.9 (Afanas'ev and Stesmans, 2000).", "The quick quench leaves defects in some films, such as molecules of water, or silicon with under four anions."], "this_stack": {"electron_barrier_ev": 2.254, "hole_barrier_ev": 2.317, "r2scan_gap_at_one_k_point_ev": 1.917}, "mean_of_all_stacks": {"electron_barrier_ev": 2.494, "hole_barrier_ev": 2.077, "percent_with_a_gap": 100.0}, "partly_crystallised": false, "strongest_bragg_peak_of_the_cations": 0.21, "closest_pair_across_without_hydrogen": {"atoms": "Se–O", "angstrom": 2.86}, "hydrogens_on_no_anion": 0, "oxygens_with_two_or_more_hydrogens": 0, "quench_ps": 14.7, "structure_from_learned_potential": {"lattice_angstrom": [[11.46, 0.0, 0.0], [-5.73, 9.924, 0.0], [0.0, 0.0, 25.123]], "sites_fractional": [["Mo", 0.143, 0.6452, 0.0543], ["Se", 0.812, 0.3135, 0.9857], ["Se", 0.8111, 0.3125, 0.1175], ["Mo", 0.3083, 0.9771, 0.0512], ["Se", 0.9789, 0.6466, 0.987], ["Se", 0.9752, 0.6454, 0.1195], ["Mo", 0.1445, 0.1456, 0.0515], ["Se", 0.8121, 0.8141, 0.9864], ["Se", 0.8099, 0.8134, 0.1182], ["Mo", 0.3117, 0.4796, 0.0518], ["Se", 0.9783, 0.1469, 0.986], ["Se", 0.9788, 0.1465, 0.1178], ["Mo", 0.4773, 0.8129, 0.0522], ["Se", 0.1449, 0.4815, 0.9871], ["Se", 0.1452, 0.4779, 0.1188], ["Mo", 0.4781, 0.3133, 0.0514], ["Se", 0.1418, 0.9771, 0.9859], ["Se", 0.1441, 0.9796, 0.1179], ["Mo", 0.6447, 0.648, 0.0517], ["Se", 0.3119, 0.3129, 0.9857], ["Se", 0.3114, 0.3124, 0.1175], ["Mo", 0.8113, 0.9798, 0.0522], ["Se", 0.4771, 0.6468, 0.9858], ["Se", 0.4773, 0.6465, 0.118], ["Mo", 0.645, 0.146, 0.0512], ["Se", 0.3071, 0.8083, 0.9876], ["Se", 0.3116, 0.8146, 0.1183], ["Mo", 0.8113, 0.4799, 0.052], ["Se", 0.4767, 0.1454, 0.9856], ["Se", 0.4756, 0.1436, 0.1157], ["Mo", 0.9764, 0.8122, 0.0527], ["Se", 0.645, 0.4804, 0.9858], ["Se", 0.6442, 0.4813, 0.1167], ["Mo", 0.9784, 0.313, 0.052], ["Se", 0.6447, 0.9789, 0.9862], ["Se", 0.6443, 0.9806, 0.1177], ["O", 0.3186, 0.5072, 0.3843], ["O", 0.5968, 0.7249, 0.4007], ["Ho", 0.989, 0.0967, 0.3882], ["O", 0.1933, 0.6214, 0.4332], ["Ho", 0.1663, 0.781, 0.4665], ["Al", 0.1145, 0.6176, 0.26], ["Ho", 0.2907, 0.2857, 0.8444], ["O", 0.6152, 0.1109, 0.6873], ["O", 0.3501, 0.0464, 0.5638], ["Al", 0.3147, 0.0989, 0.357], ["Ho", 0.0284, 0.4019, 0.4576], ["Al", 0.5614, 0.3499, 0.7881], ["O", 0.6894, 0.5151, 0.8052], ["O", 0.8234, 0.6198, 0.3329], ["Al", 0.9733, 0.9772, 0.6477], ["O", 0.9316, 0.4315, 0.3799], ["Al", 0.5619, 0.5756, 0.5358], ["Al", 0.6407, 0.6347, 0.8134], ["O", 0.7226, 0.4549, 0.4186], ["O", 0.19, 0.0668, 0.8568], ["Al", 0.491, 0.086, 0.444], ["Ho", 0.6901, 0.7183, 0.3219], ["O", 0.8798, 0.897, 0.3383], ["Ho", 0.359, 0.028, 0.8426], ["O", 0.2601, 0.2032, 0.5183], ["O", 0.3106, 0.9214, 0.7657], ["Al", 0.269, 0.6256, 0.373], ["O", 0.4382, 0.4889, 0.476], ["Ho", 0.9068, 0.4541, 0.6033], ["Al", 0.7191, 0.4224, 0.4865], ["O", 0.5369, 0.9991, 0.3936], ["Al", 0.4767, 0.5555, 0.4116], ["O", 0.6673, 0.313, 0.7481], ["O", 0.3935, 0.7613, 0.3327], ["O", 0.8973, 0.9559, 0.5831], ["Ho", 0.2961, 0.3642, 0.3207], ["O", 0.4784, 0.2433, 0.8413], ["O", 0.1734, 0.342, 0.7794], ["Ho", 0.8908, 0.5509, 0.7679], ["Al", 0.0054, 0.4008, 0.3229], ["O", 0.2574, 0.3807, 0.6743], ["O", 0.4332, 0.9335, 0.8916], ["Al", 0.2463, 0.0452, 0.5121], ["O", 0.858, 0.1748, 0.4646], ["O", 0.4163, 0.3439, 0.7595], ["O", 0.8676, 0.2136, 0.766], ["O", 0.2178, 0.7494, 0.5446], ["O", 0.1336, 0.0171, 0.7469], ["O", 0.1269, 0.2625, 0.4461], ["O", 0.9313, 0.6821, 0.5925], ["Ho", 0.2764, 0.194, 0.6945], ["O", 0.0291, 0.7076, 0.2659], ["O", 0.1411, 0.0218, 0.638], ["Al", 0.1608, 0.627, 0.7002], ["O", 0.6176, 0.3049, 0.2195], ["Ho", 0.0396, 0.3272, 0.7054], ["O", 0.8809, 0.9569, 0.4656], ["O", 0.0869, 0.8997, 0.5186], ["O", 0.6592, 0.9744, 0.574], ["O", 0.5104, 0.0509, 0.2824], ["O", 0.6544, 0.8699, 0.6672], ["O", 0.0542, 0.5093, 0.7487], ["Ho", 0.0226, 0.3248, 0.8404], ["O", 0.1823, 0.3536, 0.8887], ["O", 0.8694, 0.4242, 0.5072], ["Ho", 0.9909, 0.1366, 0.5244], ["O", 0.6925, 0.5414, 0.5178], ["Al", 0.6317, 0.807, 0.5953], ["O", 0.3483, 0.8807, 0.6445], ["O", 0.6873, 0.6167, 0.2441], ["Ho", 0.1549, 0.8462, 0.6091], ["O", 0.3112, 0.9999, 0.4565], ["O", 0.1545, 0.0747, 0.365], ["O", 0.4525, 0.7096, 0.5903], ["O", 0.7581, 0.7696, 0.8531], ["O", 0.5754, 0.8045, 0.2608], ["O", 0.0039, 0.7668, 0.7917], ["O", 0.6832, 0.6788, 0.601], ["Al", 0.2703, 0.3509, 0.491], ["O", 0.4784, 0.2574, 0.6605], ["Ho", 0.4736, 0.269, 0.5742], ["Ho", 0.7806, 0.099, 0.6411], ["O", 0.1111, 0.5199, 0.6424], ["O", 0.3274, 0.6692, 0.7173], ["Al", 0.7048, 0.1824, 0.7476], ["O", 0.6299, 0.0287, 0.7861], ["Al", 0.8019, 0.6544, 0.6383], ["Al", 0.8771, 0.5527, 0.3854], ["Ho", 0.8608, 0.79, 0.5262], ["Al", 0.6565, 0.3021, 0.6691], ["O", 0.4655, 0.5435, 0.8367], ["Ho", 0.6628, 0.9036, 0.4543], ["Ho", 0.8046, 0.511, 0.2578], ["O", 0.9024, 0.4408, 0.8414], ["O", 0.9036, 0.2348, 0.5749], ["O", 0.5102, 0.4593, 0.3653], ["Ho", 0.2867, 0.5085, 0.6013], ["Ho", 0.4567, 0.8974, 0.7141], ["O", 0.5855, 0.2501, 0.4898], ["Al", 0.7292, 0.8147, 0.7145], ["O", 0.1537, 0.5622, 0.3214], ["Ho", 0.427, 0.886, 0.5662], ["O", 0.1709, 0.4007, 0.5292], ["Ho", 0.3711, 0.5116, 0.7439], ["O", 0.0528, 0.2786, 0.3332], ["O", 0.5436, 0.9989, 0.4913], ["O", 0.3781, 0.2078, 0.2989], ["O", 0.8622, 0.8072, 0.6786], ["O", 0.2796, 0.9328, 0.3439], ["Al", 0.3951, 0.6849, 0.2672], ["Al", 0.794, 0.0496, 0.7976], ["O", 0.6383, 0.7553, 0.517], ["Al", 0.14, 0.8649, 0.7467], ["Al", 0.5305, 0.2213, 0.2773], ["Ho", 0.9898, 0.9502, 0.8188], ["Al", 0.4321, 0.93, 0.3394], ["O", 0.9607, 0.4458, 0.2609], ["Ho", 0.034, 0.832, 0.3347], ["O", 0.1011, 0.743, 0.695], ["O", 0.6607, 0.344, 0.3163], ["O", 0.4665, 0.1954, 0.3945], ["O", 0.4354, 0.4438, 0.5749], ["O", 0.7702, 0.5019, 0.6688], ["O", 0.2695, 0.685, 0.229], ["O", 0.6057, 0.6712, 0.7488], ["O", 0.8432, 0.3128, 0.6733], ["Ho", 0.7221, 0.1805, 0.5263], ["Al", 0.5868, 0.3617, 0.3745], ["O", 0.967, 0.1161, 0.6745], ["O", 0.9952, 0.7115, 0.4111], ["O", 0.3889, 0.5309, 0.273], ["O", 0.9148, 0.0971, 0.8475], ["O", 0.6789, 0.2922, 0.5953], ["O", 0.8172, 0.9302, 0.7644], ["H", 0.6025, 0.5809, 0.2256], ["H", 0.5859, 0.2731, 0.184], ["H", 0.5769, 0.0387, 0.2635], ["H", 0.6153, 0.8135, 0.2261], ["H", 0.5054, 0.9144, 0.8923], ["H", 0.7547, 0.7559, 0.8912], ["H", 0.4345, 0.5755, 0.866], ["H", 0.8431, 0.4357, 0.8695]]}, "structure_after_r2scan": {"lattice_angstrom": [[11.46, 0.0, 0.0], [-5.73, 9.924, 0.0], [0.0, 0.0, 25.123]], "sites_fractional": [["Mo", 0.0763, 0.6097, 0.0496], ["Se", 0.7435, 0.2767, 0.9823], ["Se", 0.7457, 0.2762, 0.114], ["Mo", 0.2422, 0.9425, 0.0491], ["Se", 0.9102, 0.6106, 0.9834], ["Se", 0.9088, 0.6074, 0.1166], ["Mo", 0.077, 0.1096, 0.0493], ["Se", 0.7444, 0.778, 0.9846], ["Se", 0.7419, 0.7764, 0.1162], ["Mo", 0.2437, 0.443, 0.0482], ["Se", 0.9103, 0.1091, 0.9829], ["Se", 0.9121, 0.1124, 0.1157], ["Mo", 0.4094, 0.7771, 0.0493], ["Se", 0.0777, 0.4446, 0.9821], ["Se", 0.0777, 0.4428, 0.115], ["Mo", 0.4091, 0.2763, 0.0491], ["Se", 0.0743, 0.9411, 0.9834], ["Se", 0.0769, 0.9435, 0.116], ["Mo", 0.5753, 0.6107, 0.049], ["Se", 0.2432, 0.2751, 0.9824], ["Se", 0.2434, 0.2771, 0.1152], ["Mo", 0.7444, 0.9449, 0.0505], ["Se", 0.4096, 0.611, 0.9823], ["Se", 0.4085, 0.6097, 0.1152], ["Mo", 0.5768, 0.1095, 0.0487], ["Se", 0.2422, 0.7758, 0.983], ["Se", 0.2428, 0.7771, 0.1155], ["Mo", 0.7432, 0.4433, 0.0489], ["Se", 0.4091, 0.1096, 0.983], ["Se", 0.4099, 0.1097, 0.1151], ["Mo", 0.9097, 0.7757, 0.0506], ["Se", 0.5759, 0.4438, 0.9826], ["Se", 0.5757, 0.4449, 0.1142], ["Mo", 0.9117, 0.2772, 0.0484], ["Se", 0.5786, 0.9431, 0.9839], ["Se", 0.576, 0.9439, 0.1159], ["O", 0.3348, 0.5164, 0.387], ["O", 0.613, 0.7364, 0.4034], ["Ho", 0.0043, 0.1047, 0.3915], ["O", 0.2084, 0.6297, 0.4352], ["Ho", 0.1857, 0.7915, 0.468], ["Al", 0.1286, 0.6267, 0.2629], ["Ho", 0.3032, 0.2926, 0.8384], ["O", 0.6346, 0.1183, 0.6874], ["O", 0.3702, 0.0551, 0.5655], ["Al", 0.3278, 0.1074, 0.36], ["Ho", 0.0474, 0.409, 0.4591], ["Al", 0.5787, 0.3585, 0.7871], ["O", 0.7061, 0.5243, 0.8034], ["O", 0.8382, 0.6287, 0.3369], ["Al", 0.9934, 0.9863, 0.6478], ["O", 0.949, 0.4409, 0.383], ["Al", 0.5823, 0.584, 0.538], ["Al", 0.6552, 0.6424, 0.8129], ["O", 0.7379, 0.4615, 0.4208], ["O", 0.2025, 0.0771, 0.8589], ["Al", 0.5092, 0.0958, 0.4454], ["Ho", 0.7069, 0.7265, 0.3258], ["O", 0.8942, 0.9043, 0.3427], ["Ho", 0.3652, 0.0365, 0.8414], ["O", 0.2766, 0.2108, 0.5213], ["O", 0.3305, 0.9297, 0.7652], ["Al", 0.2847, 0.6343, 0.375], ["O", 0.4566, 0.4975, 0.4778], ["Ho", 0.9249, 0.4619, 0.6037], ["Al", 0.7371, 0.4298, 0.4886], ["O", 0.5541, 0.014, 0.3935], ["Al", 0.4938, 0.5663, 0.4137], ["O", 0.6848, 0.3204, 0.7479], ["O", 0.4078, 0.7705, 0.3346], ["O", 0.9179, 0.9641, 0.5832], ["Ho", 0.3095, 0.3727, 0.3237], ["O", 0.4896, 0.2496, 0.8391], ["O", 0.1919, 0.3481, 0.7741], ["Ho", 0.9087, 0.5602, 0.7675], ["Al", 0.0204, 0.4087, 0.3254], ["O", 0.2776, 0.3911, 0.6725], ["O", 0.4283, 0.9311, 0.8909], ["Al", 0.2647, 0.0537, 0.5143], ["O", 0.8773, 0.182, 0.4664], ["O", 0.4337, 0.3518, 0.7573], ["O", 0.8886, 0.2253, 0.7635], ["O", 0.24, 0.7601, 0.5454], ["O", 0.1605, 0.0314, 0.7495], ["O", 0.1437, 0.2696, 0.4491], ["O", 0.9518, 0.6914, 0.5933], ["Ho", 0.2949, 0.2053, 0.6938], ["O", 0.0414, 0.7148, 0.2704], ["O", 0.1609, 0.0281, 0.6398], ["Al", 0.1793, 0.6351, 0.7007], ["O", 0.6253, 0.3216, 0.2211], ["Ho", 0.0592, 0.3371, 0.7027], ["O", 0.901, 0.9662, 0.4681], ["O", 0.1067, 0.9063, 0.5211], ["O", 0.6815, 0.9855, 0.5736], ["O", 0.52, 0.0619, 0.2828], ["O", 0.6758, 0.8816, 0.6671], ["O", 0.0722, 0.5163, 0.749], ["Ho", 0.049, 0.3467, 0.8346], ["O", 0.2179, 0.3885, 0.8802], ["O", 0.8883, 0.431, 0.5082], ["Ho", 0.0082, 0.1453, 0.5259], ["O", 0.7133, 0.5507, 0.5197], ["Al", 0.6529, 0.8173, 0.5958], ["O", 0.3689, 0.8894, 0.645], ["O", 0.7058, 0.6278, 0.2478], ["Ho", 0.1754, 0.8544, 0.6094], ["O", 0.3297, 0.0081, 0.4588], ["O", 0.1659, 0.0775, 0.3693], ["O", 0.4735, 0.7208, 0.5904], ["O", 0.7764, 0.779, 0.8514], ["O", 0.5899, 0.8029, 0.2644], ["O", 0.0229, 0.7765, 0.7905], ["O", 0.7031, 0.6878, 0.6021], ["Al", 0.2888, 0.3593, 0.4936], ["O", 0.4963, 0.265, 0.6603], ["Ho", 0.4925, 0.2763, 0.575], ["Ho", 0.7997, 0.1086, 0.6416], ["O", 0.129, 0.5274, 0.6426], ["O", 0.3463, 0.6776, 0.7169], ["Al", 0.7228, 0.1899, 0.7479], ["O", 0.6534, 0.0379, 0.7865], ["Al", 0.8229, 0.664, 0.6393], ["Al", 0.8937, 0.5615, 0.3889], ["Ho", 0.8817, 0.7992, 0.5277], ["Al", 0.6762, 0.3108, 0.6692], ["O", 0.4785, 0.5482, 0.8337], ["Ho", 0.6845, 0.9122, 0.4578], ["Ho", 0.8193, 0.521, 0.2625], ["O", 0.9219, 0.4519, 0.8396], ["O", 0.9219, 0.2437, 0.5757], ["O", 0.5303, 0.4745, 0.3663], ["Ho", 0.3067, 0.5207, 0.6014], ["Ho", 0.4749, 0.9053, 0.7145], ["O", 0.6035, 0.257, 0.4916], ["Al", 0.749, 0.8255, 0.7149], ["O", 0.1689, 0.5696, 0.3237], ["Ho", 0.4474, 0.8964, 0.5669], ["O", 0.1898, 0.4118, 0.5308], ["Ho", 0.3906, 0.52, 0.7417], ["O", 0.0701, 0.2883, 0.3377], ["O", 0.5636, 0.0074, 0.4919], ["O", 0.3893, 0.2187, 0.3025], ["O", 0.8824, 0.8176, 0.6791], ["O", 0.2931, 0.9412, 0.3465], ["Al", 0.4075, 0.6904, 0.2691], ["Al", 0.8203, 0.0644, 0.797], ["O", 0.6599, 0.7645, 0.5183], ["Al", 0.1603, 0.875, 0.7461], ["Al", 0.5407, 0.2328, 0.2785], ["Ho", 0.0085, 0.9591, 0.8183], ["Al", 0.4464, 0.9398, 0.3405], ["O", 0.9738, 0.4544, 0.2639], ["Ho", 0.0477, 0.8407, 0.3387], ["O", 0.1217, 0.7527, 0.6946], ["O", 0.6735, 0.3523, 0.318], ["O", 0.4793, 0.2072, 0.3976], ["O", 0.4532, 0.4518, 0.5761], ["O", 0.7917, 0.5119, 0.67], ["O", 0.2838, 0.6964, 0.2316], ["O", 0.623, 0.6813, 0.748], ["O", 0.8617, 0.3222, 0.672], ["Ho", 0.7414, 0.1883, 0.5269], ["Al", 0.6016, 0.3718, 0.3765], ["O", 0.9875, 0.1267, 0.6731], ["O", 0.0111, 0.7206, 0.4147], ["O", 0.3926, 0.5324, 0.274], ["O", 0.9481, 0.1188, 0.8446], ["O", 0.6975, 0.3021, 0.5952], ["O", 0.8404, 0.9426, 0.7639], ["H", 0.6225, 0.592, 0.2282], ["H", 0.5895, 0.3055, 0.1858], ["H", 0.5764, 0.0449, 0.2592], ["H", 0.6311, 0.8098, 0.2301], ["H", 0.5016, 0.9183, 0.8803], ["H", 0.7688, 0.7672, 0.8896], ["H", 0.427, 0.5578, 0.8623], ["H", 0.8654, 0.4458, 0.8691]]}, "definitions": "The barrier for holes is the channel's valence edge less the insulator's, and that for electrons is the insulator's conduction edge less the channel's. By our own rule, the glass's valence edge passes over one filled level for every 20 anions, which in oxides usually puts it 0.2 to 0.7 eV under the highest, and with nitrogen can put it further. Its conduction edge passes over up to as many empty levels that are spread over fewer than ten atoms.", "run_times": ["r²SCAN and HSE06 on the channel in our DFT code, 2 runs (3 to 12 atoms): 10 to 58 s each on 16 vCPUs (AMD EPYC).", "melt, quench and vibrations of the glass with PET-MAD, 6 runs (110 atoms): 1,949 to 2,790 s each on 4 vCPUs (AMD EPYC).", "r²SCAN relaxation of the glass in our DFT code, 6 runs (110 atoms): 90 to 721 s each on 16 vCPUs (AMD EPYC, Intel Xeon).", "levels of the glass in our DFT code, once with HSE06 and twice with dielectric-dependent PBE0, 6 runs (110 atoms): 188 to 344 s each on 16 vCPUs (AMD EPYC).", "melt and quench of the film with PET-MAD, 16 runs (142 atoms): 1,710 to 2,737 s each on 4 vCPUs (AMD EPYC).", "relaxation of the sheet on the film with PET-MAD and D3, 16 runs (178 atoms): 414 to 959 s each on 4 vCPUs (AMD EPYC).", "r²SCAN+rVV10 relaxation of the stack in our DFT code, 16 runs (178 atoms): 90 to 227 s each on 16 vCPUs (AMD EPYC, Intel Xeon)."]}